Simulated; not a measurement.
{"formula": "Mn3FeCr8O16", "space_group": "Cm", "property": "a calculation that gave no result", "of": {"calculation": "magnetocrystalline anisotropy", "settings": {"functional": "r2SCAN", "self-consistent": false}}, "method": {"name": "magnetocrystalline anisotropy, for the crystal as relaxed in r²SCAN+U (U = 1.7 eV on Mn, 2.5 eV on Fe and 1 eV on Cr)", "program": "dft"}, "notes": ["The remaining notes are on the crystal's structure and ground state.", "In our tests on oxides, the gap in r²SCAN with a U missed measured ones by 0.5 eV on average, and was about as often too wide as too narrow.", "r²SCAN+U can choose the wrong magnetic order, or give one to a crystal that really has none.", "With a U, an order of the d orbitals can distort a crystal far more than it really does."], "structure": {"cell": {"a": 10.354, "b": 5.954, "c": 10.354, "beta": 109.79}, "sites": [["Mn", "2a", 0, 0, 0], ["Mn", "2a", 0.1251, 0, 0.3753], ["Mn", "2a", 0.5012, 0, 0.4999], ["Fe", "2a", 0.6261, 0, 0.8747], ["Cr", "2a", 0.0641, 0, 0.6878], ["Cr", "2a", 0.313, 0, 0.9376], ["Cr", "2a", 0.5621, 0, 0.1872], ["Cr", "2a", 0.8131, 0, 0.4374], ["Cr", "4b", 0.3117, 0.2502, 0.1865], ["Cr", "4b", 0.3146, 0.2502, 0.6883], ["O", "2a", 0.1959, 0, 0.5845], ["O", "2a", 0.2084, 0, 0.0682], ["O", "2a", 0.4195, 0, 0.808], ["O", "2a", 0.4307, 0, 0.291], ["O", "2a", 0.6922, 0, 0.0812], ["O", "2a", 0.7101, 0, 0.5694], ["O", "2a", 0.9161, 0, 0.3052], ["O", "2a", 0.9328, 0, 0.7916], ["O", "4b", 0.1947, 0.2777, 0.3049], ["O", "4b", 0.1959, 0.2253, 0.8056], ["O", "4b", 0.43, 0.2226, 0.0698], ["O", "4b", 0.4314, 0.2777, 0.5699]], "relaxed_in": "r²SCAN+U (U = 1.7 eV on Mn, 2.5 eV on Fe and 1 eV on Cr)", "starting_structure": "a guess, made by putting other elements into another crystal's structure, and relaxing or resizing it with learned potentials"}, "ground_state": {"method": "r²SCAN+U", "program": "dft", "energy_above_hull_meV_per_atom": 0, "magnetic_order": "ferrimagnetic"}, "notes_on_the_results": {"notes": ["The anisotropy is not settled, since the spins' response to spin–orbit coupling comes out unstable. An unstable response may be the method's fault, or the calculated collinear order may be no minimum.", "The remaining notes are on the crystal's structure and ground state.", "The crystal's structure is within 0.1 Å of space group R3m.", "The crystal's relaxation began in space group R3m with 28 atoms in the primitive cell, and didn't keep that symmetry."]}, "run_times": {"this_calculation": ["r²SCAN single point with force-theorem magnetic anisotropy, stopped by an error, 3 runs (28 atoms, 32 k-points, spin-polarised): 85 s to 2.2 min each on 16 vCPUs (AMD EPYC), summing to 5.2 min."]}}